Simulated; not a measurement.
{"formula": "Sc4SeS5", "space_group": "C2/m", "property": "effective masses", "method": {"name": "r²SCAN without spin–orbit coupling or phonons, as the bare bands' conductivity masses, averaged over each edge's carriers at 300 K", "program": "The DFT code and BoltzTraP2 26.3.1"}, "notes": ["A carrier's mass is the harmonic mean over directions.", "The distance to the next band is the least at one k-point, among the states within 0.1 eV of the edge.", "Values are capped at 50 mₑ. A heavier mass is only rough, and the interpolation's noise can make it far too light.", "Coordinates of k are in the reciprocal axes of the conventional cell."], "caution": "Some of these results are doubtful; see the notes after them.", "values": {"electron_mass_mₑ": 0.45, "electron_masses_by_direction_mₑ": {"along b": 0.29, "along c": 0.31, "normal to the bc plane": "over 50"}, "electron_density_of_states_mass_mₑ": 1.3, "effective_density_of_conduction_states_at_300_K_per_cm3": 3.8e+19, "conduction_bottom_at": "zone-boundary point k = (1, 0, 0)", "distance_to_the_next_conduction_band_eV": 1.48, "hole_mass_mₑ": 0.94, "hole_masses_by_direction_mₑ": {"at 28° from the normal to the ab plane": 0.63, "along b": 1.2, "at 28° from a": 1.3}, "hole_density_of_states_mass_mₑ": 1.6, "effective_density_of_valence_states_at_300_K_per_cm3": 5e+19, "valence_top_at": "Γ", "distance_to_the_next_valence_band_eV": 0.0}, "structure": {"cell": {"a": 16.132, "b": 3.732, "c": 7.65, "beta": 105.49}, "sites": [["Sc", "4i", 0.1809, 0, 0.1175], ["Sc", "4i", 0.495, 0, 0.7297], ["Se", "2a", 0, 0, 0], ["S", "2c", 0, 0, 0.5], ["S", "4i", 0.3386, 0, 0.1343], ["S", "4i", 0.3379, 0, 0.674]], "relaxed_in": "r²SCAN", "starting_structure": "a calculated one from the Alexandria database"}, "ground_state": {"method": "r²SCAN", "program": "dft", "energy_above_hull_meV_per_atom": 95, "magnetic_order": "none"}, "notes_on_the_results": {"notes": ["The conduction band comes within 0.02 eV of its bottom at Γ too.", "Electrons, whose edge lies at the zone-boundary point k = (1, 0, 0): 0.29 mₑ along b, 0.31 along c and 2100 normal to the bc plane, with a harmonic mean of 0.45. Their band comes within 0.02 eV of that edge at Γ, where the gap counts as direct. Their density-of-states mass, with all bands and valleys, is 1.33 mₑ. At the edge's own wavevector, the next band lies 1.51 eV higher. Among the states within 0.1 eV of the edge, that vertical distance falls to about 1.48 eV.", "The gap of these bands, 0.44 eV, is well under HSE06's with spin–orbit coupling, 0.96, so a light band's mass is probably too light.", "The remaining notes are on the crystal's structure and ground state.", "In r²SCAN, a gap as narrow as this crystal's is often half the real one, or less."], "on_the_method": {"known_error": "These bands' gap is far from HSE06's, which our tests don't cover, and a light band's mass can then be off by a factor of two or more."}}, "run_times": {"this_property": ["r²SCAN single point with band energies, 5 runs (10 atoms, 108 k-points): from 7 s (bands at 85 k-points) to 12 s (bands at 320 k-points) on 16 vCPUs (AMD EPYC), summing to 46 s.", "r²SCAN single point with band energies (10 atoms, 108 k-points, bands at 1 k-point): 11 s on 4 vCPUs (AMD EPYC).", "BoltzTraP2, band interpolation and Boltzmann transport (10 atoms, 4 bands, 571 irreducible k-points): 7 s on 4 vCPUs (Intel Xeon).", "Together these used 13 vCPU-minutes."]}}